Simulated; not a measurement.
{"formula": "Sc2VInC", "space_group": "P4/mmm", "property": "magnetic moments under pressure", "method": {"name": "r²SCAN, from cells of slightly less and more volume with the shape and atoms relaxed, at 0 K", "program": "dft", "known_error": "In our tests of r²SCAN on three strongly magnetic metals, the net moment's fall with pressure was within 12% of the measured one in two of them, but three times too small in YFe₂, and in 29 crystals whose d ln m/d ln V was 1 or more, another meta-GGA found no magnetic order in half, and typically differed by a factor of two in the rest."}, "notes": ["The remaining notes are on the crystal's structure and ground state.", "r²SCAN can give a metal moments that are too large, or that the real one lacks, and can choose the wrong order."], "structure": {"cell": {"a": 4.575, "c": 4.076}, "sites": [["Sc", "2e", 0, 0.5, 0.5], ["V", "1a", 0, 0, 0], ["In", "1c", 0.5, 0.5, 0], ["C", "1b", 0, 0, 0.5]], "relaxed_in": "r²SCAN", "starting_structure": "a calculated one from the Alexandria database"}, "values": {"log_moment_slope_with_log_volume": 1.48, "hydrostatic_bulk_modulus_GPa": 113}, "ground_state": {"method": "r²SCAN", "program": "dft", "energy_above_hull_meV_per_atom": 46, "magnetic_order": "ferromagnetic"}, "notes_on_the_results": {"notes": ["With 2% less and more volume (steps of 0.02 in ln V), and the shape and atoms relaxed, in the same magnetic order, the pressure changes by +2.35 and −2.17 GPa, which is a bulk modulus of 113 GPa. Each 1% of volume changes a by 0.37% and c by 0.25%.", "The integral of the spin density's size, which is 0.56 μB per atom, changes by −3.04% when squeezed and by +2.88% when stretched, so d ln m/d ln V is 1.48. The net moment changes by −0.037 and +0.033 μB per formula unit."]}, "run_times": {"this_property": ["r²SCAN relaxation in a fixed cell, 5 runs (5 atoms, 1,008 k-points, spin-polarised, 1 step): 10 to 18 s each on 16 vCPUs (Intel Xeon), summing to 71 s."]}}